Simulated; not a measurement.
{"formula": "Mg2VN3", "space_group": "Cmc2_1", "property": "point defect", "of": {"defect": "S on N's site", "site": ["N", "8b", 0.1484, 0.1839, 0.5824]}, "method": {"name": "HSE06 supercell at one k-point, with the atoms held where r²SCAN left them after a search in PBEsol, and corrected for its size", "program": "VASP 6.6.1, with our DFT code for the band gap and the permittivities, and pydefect 0.10.1 for the correction"}, "notes": ["Charges from +1 to −1 were calculated, in a supercell of 72 atoms whose images lie 9.8 Å apart. There, at one mean-value k-point, away from Γ, VASP relaxed eleven defect structures with PBEsol, and then, with r²SCAN, the best at each charge that the defect held. A relaxation stops, often at its first step in the second functional, once it is predicted to gain under 4 meV more in the first or 8 meV in the second, and that gain is counted. One that runs out of steps may have up to 50 meV left. The size correction (after Kumagai and Oba) uses a static permittivity of 10.4 to 14.4 by axis. Of two sites it is on the one that is lowest at a charge of +1, by 0.73 eV in PBEsol. Its other charges were started only there, and on another site its levels may differ.", "Only the nearest neighbours are listed, so longer bonds may be left out.", "The remaining notes are on the crystal's structure and ground state.", "The gap in r²SCAN is typically 20 to 30% too narrow, by our tests."], "caution": "Some of these results are doubtful; see the notes after them.", "values": {"host_band_gap_eV": 3.06, "stable_charges": [1, 0], "further_charges_may_be_stable": true, "transition_levels": [{"charges": "+1/0", "above_valence_band_eV": 1.97, "below_conduction_band_eV": 1.09}]}, "structure": {"cell": {"a": 9.849, "b": 5.788, "c": 5.05}, "sites": [["Mg", "8b", 0.1648, 0.1661, 0], ["V", "4a", 0, 0.3361, 0.4943], ["N", "4a", 0, 0.3641, 0.1296], ["N", "8b", 0.1484, 0.1839, 0.5824]], "relaxed_in": "r²SCAN", "starting_structure": "a calculated one from the Materials Project"}, "ground_state": {"method": "r²SCAN", "program": "our DFT code", "energy_above_hull_meV_per_atom": 0, "magnetic_order": "none"}, "notes_on_the_results": {"notes": ["VASP then ran HSE06 on three of the defect's structures and on the perfect cell, with the atoms held. Those are the states that were stable in r²SCAN or might become so, and the hybrid hasn't tested any other charge. The valence-band top is the perfect cell's highest level, moved by r²SCAN's step from its k-point to the true top, and the gap of 3.1 eV is HSE06's by our DFT code.", "As the Fermi level rises through the gap, the defect's charge goes from +1 to 0. (+1/0) lies 1.97 eV above the valence-band top and 1.09 eV below the conduction-band bottom. No negative state was found to be stable in the gap.", "Counting from the valence-band top, the study from r²SCAN's energies, in the same gap, has (+1/0) at 2.27 eV.", "At a charge of +1, it has 1 V at 2.18 Å and 3 Mg at 2.35 to 2.48 Å, where N had 1 V at 1.76 Å and 3 Mg at 2.07 to 2.12 Å. At a charge of 0, with one unpaired electron and 84% of the atoms' spin on one V, it has 1 V at 2.21 Å and 3 Mg at 2.31 to 2.45 Å, where N had 1 V at 1.76 Å and 3 Mg at 2.07 to 2.12 Å.", "At a charge of −1 the extra electrons spread widely from each of the search's usual starting structures that settled in PBEsol, whose conduction band lies too low. So four distorted starting structures were relaxed again at a k-point where that band lies 0.18 eV higher. None gave a settled structure with those electrons localised in the gap. A DX centre isn't ruled out.", "HSE06 often makes so wide a gap too narrow, by a few tenths of an eV or, in the widest, by over 2 eV, so levels may lie further from one edge or both than is given, and one just inside the true gap may be missed."], "on_the_method": {"known_error": "Twenty donors' levels were 0.13 eV from measured ones on average, but the eight deeper than 0.1 eV were 0.3 off and the worst 1.2."}}, "run_times": {"this_property": ["Our DFT code, r²SCAN single point (12 atoms, 72 k-points): 5 s on 4 vCPUs (Intel Xeon 6975P-C).", "Our DFT code, HSE06 single point with band energies (12 atoms, 64 k-points, bands at 4 k-points): 47 s on 16 vCPUs (Intel Xeon).", "Our DFT code, r²SCAN single point with band energies (12 atoms, 126 k-points, bands at 4 k-points): 15 s on 4 vCPUs (Intel Xeon).", "Our DFT code, r²SCAN DFPT Γ-point phonons, permittivity and Born charges with their ground state (12 atoms, 96 k-points, further k-points of its own for the field's response): 87 s on 4 vCPUs (Intel Xeon Platinum 8175M).", "pydefect, finite-size charge corrections, 15 runs: 2 to 3 s each on 4 vCPUs (AMD EPYC), summing to 32 s.", "Its runs, timed or not, include those on the perfect crystal, and the semilocal search for the defect's structures."]}}